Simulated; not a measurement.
{"formula": "HfTi7N8", "space_group": "Fm-3m", "property": "surface energy and work function", "of": {"face": "(1 1 0)", "termination": "half a plane of Ti4N4, with HfTi3N4 at 1.50 Å beneath it as cut"}, "method": {"name": "r²SCAN on a slab", "program": "dft", "known_error": "In our r²SCAN tests, work functions were 0.2 eV too low on average and up to 0.7 (37 faces of 16 crystals), and five elements' mean surface energies within 21% of measurement; compounds' are untested."}, "notes": ["The surface stress is rough: in our test on one face of a metal, it went from 0.8 to 1.9 N/m with the mesh and the thickness.", "The cut leaves half of one plane on each side, and a face that ends in a whole plane can have very different values.", "The cut breaks 42.5 Ti–Ti (3.02 Å), 30.9 Ti–N (2.14 Å), 11.6 Hf–Ti (3.02 Å) and 7.7 Hf–N (2.17 Å) bonds per nm², for the two new faces together.", "The slab is bare and stoichiometric. A learned potential (PET-OMat) chose its cut and starting positions, from which r²SCAN relaxed it. A reconstruction may have been missed, and no other thickness was tried.", "The values leave out spin–orbit coupling."], "values": {"surface_energy_J_per_m2": 2.95, "work_function_eV": 3.56, "tensile_surface_stress_averaged_over_directions_N_per_m": 0.1, "outer_atoms_move_out_from_slab_middle_A": {"N": -0.16, "Ti": -0.26}}, "structure": {"cell": {"a": 8.554}, "sites": [["Hf", "4a", 0, 0, 0], ["Ti", "4b", 0.5, 0.5, 0.5], ["Ti", "24d", 0, 0.25, 0.25], ["N", "8c", 0.25, 0.25, 0.25], ["N", "24e", 0.254, 0, 0]], "relaxed_in": "r²SCAN", "starting_structure": "an ordered model of a disordered alloy, made by putting other elements into a structure from the Materials Project or the Crystallography Open Database and relaxing it with the learned potential PET-OMat", "slab": {"atoms": 64, "thickness_A": 12.1, "surface_cell": {"a": 6.05, "b": 8.55, "gamma": 90.0}}}, "ground_state": {"method": "r²SCAN", "program": "dft", "energy_above_hull_meV_per_atom": 19, "magnetic_order": "none"}, "notes_on_the_results": {"notes": ["Another cut of this face gives 2.94 J/m², as the mean of its two sides."]}, "run_times": {"this_property": ["The learned potential PET-OMat, first guess at the structure, which DFT may not use (16 atoms): 8 s on 4 vCPUs (AMD EPYC).", "The learned potential PET-OMat, screening and relaxations of candidate slabs, 4 runs: from 31 s (at most 112 atoms, 1 face) to 76 s (at most 112 atoms, 7 faces) on 16 vCPUs, summing to 3.6 min.", "r²SCAN relaxation in a fixed cell, 4 runs (cell with vacuum): from 29 s (48 atoms, 36 k-points, 5 steps) to 66 s (64 atoms, 30 k-points, 6 steps) on 16 vCPUs (AMD EPYC), summing to 3.5 min.", "r²SCAN single point, 4 runs (cell with vacuum): from 31 s to 93 s (both of those: 48 atoms, 81 k-points) on 16 vCPUs (AMD EPYC), summing to 4.2 min.", "r²SCAN single point, 3 runs (16 atoms): from 79 s (1,134 k-points) to 2.6 min (1,386 k-points) on 4 vCPUs (AMD EPYC), summing to 5.5 min.", "Together these used 3.4 vCPU-hours.", "These runs were for 4 cuts of its faces together."]}}